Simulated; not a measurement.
{"formula": "Na3ScCr2Te6", "space_group": "C2/m", "property": "band gap", "method": {"name": "HSE06, without phonons or spin–orbit coupling, but for the values that name the coupling", "program": "dft", "known_error": "In our tests on 44 magnetic insulators of 3d metals, HSE06 missed the measured gap, mostly an edge of absorption, by 0.7 eV on average, and was usually too wide."}, "notes": ["Whether the gap is direct is judged in the zone of the magnetic cell, which is twice as large as the crystal's primitive cell and folds its bands.", "HSE06 can open a false gap in a magnetic chalcogenide, pnictide or intermetallic compound of V, Cr, Fe, Co or Ni that is really a metal, or make a real gap far too wide: in one of our tests three times the measured one.", "That is with the moments along c, and is only an estimate, since a magnet's band edges may be other states in the two methods.", "The remaining notes are on the crystal's structure and ground state.", "r²SCAN+rVV10 can choose the wrong magnetic order, or give one to a crystal that really has none."], "caution": "The crystal's structure or ground state is in some doubt; see the notes after the results.", "values": {"band_gap_eV": 0.9, "gap_type": "indirect", "least_direct_gap_eV": 1.05, "band_gap_with_spin_orbit_eV": 0.61}, "structure": {"cell": {"a": 7.099, "b": 12.289, "c": 7.733, "beta": 107.84}, "sites": [["Na", "2a", 0, 0, 0], ["Na", "4g", 0, 0.3379, 0], ["Sc", "2d", 0, 0.5, 0.5], ["Cr", "4h", 0, 0.167, 0.5], ["Te", "4i", 0.2219, 0, 0.7103], ["Te", "8j", 0.2445, 0.3258, 0.7108]], "relaxed_in": "r²SCAN+rVV10", "starting_structure": "a calculated one from the Alexandria database"}, "ground_state": {"method": "r²SCAN+rVV10", "program": "dft", "energy_above_hull_meV_per_atom": 24, "band_gap_eV": 0.61, "band_gap_with_spin_orbit_eV": 0.32, "magnetic_order": "antiferromagnetic", "kind_of_order_is_decided_in_this_method": false}, "notes_on_the_results": {"notes": ["The gap with spin–orbit coupling is HSE06's, less the 0.29 eV that the coupling takes from the gap in r²SCAN+rVV10 on this structure.", "The remaining notes are on the crystal's structure and ground state.", "The magnetic order is undecided, since the lowest states are too close to rank with confidence.", "The gap depends on the order: in r²SCAN+rVV10 and on the same k-points, another state, with a net moment of 6.0 μB per formula unit, has a gap that is 0.17 eV narrower.", "The ground state's band edges weren't searched for again with spin–orbit coupling, so its gap with that may be too wide."]}, "run_times": {"this_property": ["HSE06 single point with band energies, 2 runs (24 atoms, 12 k-points, bands at 7 k-points, spin-polarised): 1.7 to 2.0 min each on 32 vCPUs (Intel Xeon).", "PBEsol+U single point, 6 runs (24 atoms, 4 k-points, spin-polarised): 15 to 22 s each on 4 vCPUs (Intel Xeon), summing to 1.9 min.", "PBEsol+U search for the lowest filling of the orbitals (24 atoms, 4 k-points, spin-polarised, light settings): 18 s on 4 vCPUs (Intel Xeon).", "Together these used 2.1 vCPU-hours."]}}